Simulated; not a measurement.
{"formula": "In8As7P", "space_group": "F-43m", "property": "core-level binding energy in X-ray photoemission", "of": {"line": "As 3d5/2"}, "method": {"name": "HSE06 without the valence electrons' spin–orbit coupling, with a core electron taken out of one atom in a supercell of 64 atoms, and the valence electrons relaxed (ΔSCF)", "program": "dft", "known_error": "In our tests without moments, this calculation in HSE06 put 15 measured lines of elements past Ti too low by 0.4 to 2.8 eV, so only differences between one element's crystals should be set against measurements."}, "notes": ["The hole leaves the supercell charged. The DFT code adds 0.13 eV for its periodic images, with the electrons' permittivity of 12.8 that it gives in r²SCAN.", "Counted from the valence band's top, an energy tells as much of that top as of the atom's charge, and a spectrum that is counted from the Fermi level would lie higher.", "The sites of As are numbered as the structure lists them, and a value without a site is the mean over its atoms.", "The energies are the calculation's own, with no measured line to set their scale. In the supercell, the DFT code's search for a lower state of the electrons was off. Satellites, vibrations and surfaces are left out."], "caution": "The crystal's structure or ground state is in some doubt; see the notes after the results.", "structure": {"cell": {"a": 12.114}, "sites": [["In", "16e", 0.1251, 0.1251, 0.1251], ["In", "16e", 0.6228, 0.6228, 0.6228], ["As", "4a", 0, 0, 0], ["As", "24g", 0.5004, 0.25, 0.25], ["P", "4b", 0.5, 0.5, 0.5]], "relaxed_in": "r²SCAN+rVV10", "starting_structure": "an ordered model of a disordered alloy, made by putting other elements into a structure from the Materials Project or the Crystallography Open Database and relaxing it with the learned potential PET-OMat"}, "values": {"binding_energy_from_the_valence_band_top_eV": 39.75, "binding_energy_from_the_valence_band_top_by_site_eV": {"As1": 39.72, "As2": 39.76}, "counted_from": "the valence band's top"}, "ground_state": {"method": "r²SCAN+rVV10", "program": "dft", "energy_above_hull_meV_per_atom": 2, "magnetic_order": "none"}, "notes_on_the_results": {"notes": ["The same calculation in plain r²SCAN gives a mean of 40.81 eV. Part of that difference is the core's own, and alike in all of the element's crystals.", "The remaining notes are on the crystal's structure and ground state.", "In r²SCAN+rVV10, a gap as narrow as this crystal's is often half the real one, or less."]}, "run_times": {"this_property": ["HSE06 single point (16 atoms, 16 k-points): 26 s on 16 vCPUs (AMD EPYC).", "r²SCAN DFPT permittivity and Born charges with their ground state (16 atoms, 4×4×4 k-mesh, 7×7×7 k-mesh for the density and further k-points of its own for the field's response): 78 s on 16 vCPUs (AMD EPYC).", "pydefect, image-charge correction: 2 s on 4 vCPUs (Intel Xeon).", "HSE06 ΔSCF core-level binding energy from a ground state and a spin-polarised core-hole run, 2 runs (64 atoms, 4 k-points): 28 to 37 min each on 32 vCPUs.", "r²SCAN+rVV10 single point (16 atoms, 16 k-points): 11 s on 4 vCPUs (AMD EPYC).", "r²SCAN single point (16 atoms, 16 k-points): 9 s on 4 vCPUs (AMD EPYC).", "r²SCAN ΔSCF core-level binding energy from a ground state and a spin-polarised core-hole run, 2 runs (64 atoms, 4 k-points): 73 s to 1.7 min each on 16 vCPUs (AMD EPYC).", "Together these used 36 vCPU-hours."]}}